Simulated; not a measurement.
{"material": "amorphous Sn₅₈Zn₂₃In₁₉ oxide", "family": "amorphous oxide semiconductors", "design": {"base": "Sn", "second": "Zn", "second_percent": 23, "third": "In", "third_percent": 19, "fourth": null, "fourth_percent": 0}, "nominal_atomic_percent": {"In": 7.1, "O": 62.62, "Sn": 21.68, "Zn": 8.6}, "method": "One cell of this glass, which learned potentials quenched from the melt and DFT then relaxed. One cell's values scatter about the glass's. Springs kept the hot anions from pairing. So fast a quench leaves more disorder than a real glass has, and the composition may really crystallise or unmix. VASP then calculated the cells in r²SCAN+rVV10 at one k-point, without spin. A learned potential proposes how the ions follow a strain or a field, and directions in which it slides are pinned. That can leave one cell's modulus a fifth too high. The moduli are Voigt's averages, an upper bound. Neighbours are counted within 1.32 times the cation's usual distance to its three nearest anions, and their means are over the cations. The mean bond length averages each kind of bond's median. The formation energy is from the elements' crystals and molecules, with no correction. The electrons' responses are plain r²SCAN's. The spectrum is of independent electrons on a finer mesh, with the empty bands raised by HSE06's shift. Tauc's line is fitted where α is 30,000 to 200,000 per cm, and no gap is given where it ends well below the cells' lowest transitions. The index is at 633 nm, from ε∞ in a finite field, with that spectrum's dispersion.", "check_against_measurements": {"summary": "Against measurements on dense films and bulk glasses of oxides and oxynitrides, this method's mean error, and its root-mean-square error in a change, were: density 1% low and 5% (45 cases); Young's modulus 18% low and 21% (29 cases); index 1% high and 3% (34 cases); dielectric constant κ 3% low and 37% (76 cases); Tauc gap 13% low and 23% (31 cases, and 1 with no value). Over amorphous materials of all sorts, they were 1% high and 2% for 50 bond lengths, and 1% high and 13% for 53 coordination numbers. No formation energy or thermal conductivity was compared.", "properties": {"density": {"bar": "met", "least_change_taken_as_resolved": "12%"}, "Young's modulus": {"bar": "missed, with an error in a change of 21% (23% among films), against a bar of 11% and 64% for predicting no change", "least_change_taken_as_resolved": "26%"}, "refractive index": {"bar": "missed, with an error in a change of 4.1% among films, against a bar of 3.5% and 19% for predicting no change", "least_change_taken_as_resolved": "7%"}, "dielectric constant κ": {"bar": "missed, with an error in a change of 37% (45% among films), against a bar of 15% and 90% for predicting no change", "least_change_taken_as_resolved": "57%"}, "mean bond length": {"bar": "missed, with an error in a change of 2.7% among films, against a bar of 2% and 22% for predicting no change", "least_change_taken_as_resolved": "4%"}, "mean coordination number": {"bar": "missed, with an error in a change of 13% (15% among films), against a bar of 10% and 69% for predicting no change", "least_change_taken_as_resolved": "17%"}}}, "atoms_in_the_cell": {"In": 6, "O": 62, "Sn": 22, "Zn": 9}, "density_g_per_cm3": 6.373, "youngs_modulus_gpa": 119.642, "mean_coordination": 5.405, "mean_bond_length_angstrom": 2.064, "formation_energy_ev_per_atom": -1.73, "bulk_modulus_gpa": 112.841, "shear_modulus_gpa": 45.206, "failures": [], "structure_from_the_learned_potential": {"cubic_cell_side_angstrom": 10.847, "positions_angstrom": {"In": [[9.124, 6.032, 0.509], [4.883, 7.031, 0.051], [6.544, 9.824, 5.349], [1.837, 8.182, 5.99], [6.9, 5.1, 8.057], [3.927, 0.659, 6.076]], "O": [[7.498, 3.256, 5.017], [3.885, 2.684, 1.93], [5.777, 9.116, 7.444], [10.417, 7.205, 6.461], [2.937, 9.876, 7.09], [1.084, 4.871, 1.505], [2.054, 1.324, 5.186], [4.64, 10.126, 10.509], [3.858, 7.168, 3.654], [9.771, 3.871, 3.354], [5.142, 5.155, 6.591], [4.745, 10.159, 4.477], [3.187, 10.753, 1.948], [3.969, 5.634, 1.249], [2.969, 4.446, 9.129], [6.71, 7.982, 10.208], [2.773, 4.593, 3.848], [5.808, 4.994, 3.93], [3.822, 7.362, 6.376], [2.873, 2.358, 7.284], [10.393, 7.555, 0.928], [4.451, 2.248, 4.792], [9.448, 8.983, 8.864], [8.783, 1.055, 7.385], [7.982, 5.21, 9.84], [5.367, 2.392, 10.395], [7.972, 0.105, 4.14], [0.64, 4.213, 6.106], [2.558, 8.073, 1.659], [7.636, 6.91, 7.308], [5.269, 5.796, 9.19], [0.052, 9.995, 2.637], [1.134, 1.839, 2.932], [0.54, 10.354, 10.64], [2.203, 9.397, 4.241], [9.202, 1.497, 1.678], [0.18, 9.638, 5.764], [8.304, 9.3, 6.525], [9.034, 4.403, 7.527], [10.809, 5.297, 9.517], [3.617, 7.837, 9.348], [4.799, 0.768, 8.157], [0.814, 2.667, 0.165], [6.511, 0.928, 6.245], [2.941, 1.406, 10.0], [7.783, 6.119, 2.104], [10.377, 1.446, 5.326], [7.235, 10.463, 9.386], [0.159, 2.735, 8.568], [6.297, 0.71, 1.302], [8.308, 9.399, 1.198], [6.61, 7.738, 4.76], [5.99, 3.098, 7.843], [8.078, 2.2, 9.705], [8.952, 8.34, 3.789], [5.591, 8.55, 1.83], [8.841, 5.634, 4.882], [1.742, 6.561, 7.532], [0.904, 6.721, 3.839], [6.807, 3.501, 2.086], [9.282, 3.852, 0.625], [0.743, 0.43, 7.862]], "Sn": [[10.821, 5.57, 7.493], [4.194, 9.619, 8.58], [5.048, 6.477, 5.063], [2.872, 2.648, 3.649], [8.341, 1.558, 5.408], [3.65, 6.155, 8.053], [9.398, 3.752, 9.401], [2.382, 6.121, 2.525], [6.843, 1.248, 8.262], [4.269, 1.113, 0.729], [7.826, 4.613, 3.49], [4.088, 2.745, 8.833], [7.556, 2.267, 0.798], [0.921, 2.298, 6.705], [6.537, 9.757, 0.384], [0.798, 0.045, 4.241], [8.636, 7.455, 5.559], [0.976, 1.19, 9.731], [3.833, 9.103, 3.007], [9.971, 10.211, 7.343], [7.454, 8.575, 8.403], [10.694, 2.989, 1.855]], "Zn": [[7.368, 7.907, 2.705], [10.788, 5.134, 4.462], [5.631, 3.454, 5.638], [9.857, 9.126, 10.783], [1.573, 9.69, 1.245], [1.589, 4.517, 10.509], [8.992, 10.593, 2.567], [10.588, 7.944, 2.851], [5.032, 4.302, 2.137]]}}, "structure_relaxed_by_dft": {"cubic_cell_side_angstrom": 10.834, "positions_angstrom": {"In": [[9.114, 6.032, 0.497], [4.863, 7.02, 0.053], [6.561, 9.83, 5.314], [1.826, 8.161, 5.961], [6.884, 5.088, 8.044], [3.93, 0.649, 6.062]], "O": [[7.488, 3.268, 5.023], [3.867, 2.676, 1.924], [5.766, 9.109, 7.444], [10.401, 7.219, 6.469], [2.919, 9.864, 7.075], [1.074, 4.872, 1.517], [2.058, 1.316, 5.181], [4.632, 10.113, 10.497], [3.846, 7.158, 3.66], [9.756, 3.853, 3.358], [5.118, 5.138, 6.583], [4.75, 10.143, 4.467], [3.179, 10.739, 1.948], [3.96, 5.622, 1.248], [2.963, 4.437, 9.126], [6.698, 7.962, 10.198], [2.781, 4.587, 3.851], [5.806, 5.0, 3.925], [3.815, 7.36, 6.375], [2.874, 2.369, 7.273], [10.396, 7.539, 0.932], [4.453, 2.231, 4.766], [9.442, 8.948, 8.855], [8.786, 1.05, 7.385], [7.963, 5.205, 9.825], [5.373, 2.391, 10.4], [7.984, 0.13, 4.136], [0.643, 4.211, 6.1], [2.558, 8.056, 1.646], [7.624, 6.893, 7.299], [5.258, 5.792, 9.18], [0.057, 9.982, 2.626], [1.127, 1.834, 2.923], [0.533, 10.348, 10.624], [2.208, 9.399, 4.239], [9.182, 1.49, 1.66], [0.175, 9.634, 5.75], [8.288, 9.296, 6.523], [9.02, 4.389, 7.507], [10.79, 5.297, 9.505], [3.6, 7.825, 9.338], [4.797, 0.768, 8.153], [0.815, 2.669, 0.163], [6.512, 0.934, 6.233], [2.939, 1.405, 9.989], [7.792, 6.112, 2.104], [10.374, 1.467, 5.316], [7.232, 10.447, 9.381], [0.152, 2.731, 8.553], [6.286, 0.697, 1.321], [8.294, 9.374, 1.198], [6.602, 7.732, 4.755], [5.988, 3.094, 7.842], [8.074, 2.186, 9.692], [8.943, 8.351, 3.789], [5.581, 8.536, 1.831], [8.842, 5.639, 4.866], [1.736, 6.539, 7.52], [0.914, 6.727, 3.86], [6.796, 3.496, 2.088], [9.265, 3.852, 0.622], [0.749, 0.424, 7.856]], "Sn": [[10.8, 5.566, 7.481], [4.175, 9.608, 8.567], [5.044, 6.477, 5.065], [2.861, 2.641, 3.645], [8.346, 1.577, 5.412], [3.638, 6.144, 8.044], [9.382, 3.744, 9.387], [2.379, 6.117, 2.524], [6.84, 1.242, 8.251], [4.264, 1.107, 0.733], [7.819, 4.608, 3.485], [4.093, 2.745, 8.827], [7.529, 2.262, 0.792], [0.927, 2.297, 6.695], [6.526, 9.739, 0.386], [0.794, 0.051, 4.232], [8.623, 7.454, 5.551], [0.979, 1.193, 9.717], [3.83, 9.088, 3.002], [9.966, 10.187, 7.343], [7.441, 8.557, 8.395], [10.674, 2.984, 1.847]], "Zn": [[7.363, 7.896, 2.694], [10.783, 5.125, 4.452], [5.613, 3.45, 5.615], [9.851, 9.109, 10.773], [1.568, 9.674, 1.239], [1.583, 4.522, 10.501], [8.986, 10.573, 2.558], [10.578, 7.937, 2.852], [5.015, 4.291, 2.15]]}}, "run_times": ["melt and quench on the learned potential PET-MAD-S 1.6 (with VASP's single points, to correct its pressure), 6 runs (99 to 104 atoms): 2,344 to 10,577 s each on 16 vCPUs (AMD EPYC, Intel Xeon).", "r²SCAN+rVV10 relaxation in VASP, 6 runs (99 to 104 atoms): 620 to 2,904 s each on 16 vCPUs (AMD EPYC, Intel Xeon).", "r²SCAN response to a field in VASP, 4 runs (99 to 104 atoms): 1,950 to 4,222 s each on 16 vCPUs (AMD EPYC).", "r²SCAN+rVV10 force constants in VASP, 4 runs (99 to 104 atoms): 1,351 to 2,558 s each on 16 vCPUs (AMD EPYC, Intel Xeon).", "r²SCAN+rVV10 elastic constants in VASP, 6 runs (99 to 104 atoms): 1,755 to 2,612 s each on 16 vCPUs (AMD EPYC, Intel Xeon).", "HSE06 levels in VASP, 4 runs (99 to 104 atoms): 183 to 405 s each on 16 vCPUs (AMD EPYC).", "r²SCAN optical spectrum in VASP, 4 runs (99 to 104 atoms): 1,048 to 2,346 s each on 16 vCPUs (AMD EPYC)."]}